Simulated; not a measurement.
{"formula": "La5As4Br", "space_group": "I4/m", "property": "electric field gradients and quadrupole couplings", "method": {"name": "r²SCAN+rVV10", "program": "dft", "known_error": "In our tests on 74 crystals, 83 quadrupole couplings of various elements lay typically 10% from the measured ones, and within 25% four times in five, though small ones can be far off."}, "notes": ["The gradients are for atoms at rest. Vzz is the tensor's principal value of largest size. A coupling is the size of eQVzz/h, for the isotope's tabulated quadrupole moment Q (Stone, IAEA, INDC(NDS)-0833, 2021). A site's number counts its element's sites in the structure's order."], "caution": "Some of these results are doubtful; see the notes after them.", "structure": {"cell": {"a": 9.743, "c": 6.153}, "sites": [["La", "2a", 0, 0, 0], ["La", "8h", 0.1875, 0.3952, 0], ["As", "8h", 0.1024, 0.7034, 0], ["Br", "2b", 0, 0, 0.5]], "relaxed_in": "r²SCAN+rVV10", "starting_structure": "a calculated one from the Alexandria database"}, "values": {"sites": {"La1": {"Vzz_1e21_V_per_m2": 17.8, "asymmetry": 0.0, "isotope": "139La", "quadrupole_coupling_size_MHz": 88.4, "highest_NQR_line_MHz": 18.9}, "La2": {"Vzz_1e21_V_per_m2": 9.45, "asymmetry": 0.02, "isotope": "139La", "quadrupole_coupling_size_MHz": 47.1, "highest_NQR_line_MHz": 10.1}, "As": {"Vzz_1e21_V_per_m2": -2.74, "asymmetry": 0.12, "isotope": "75As", "quadrupole_coupling_size_MHz": 20.6, "highest_NQR_line_MHz": 10.3}, "Br": {"Vzz_1e21_V_per_m2": 1.25, "asymmetry": 0.0, "Vzz_axis": "along c (towards a neighbouring La)", "isotope": "79Br", "quadrupole_coupling_size_MHz": 9.31, "highest_NQR_line_MHz": 4.66}}}, "ground_state": {"method": "r²SCAN+rVV10", "program": "dft", "energy_above_hull_meV_per_atom": 6, "magnetic_order": "none"}, "notes_on_the_results": {"notes": ["By Löwdin's projections, Br's p orbital along the axis of Vzz holds 1.73 electrons, and the two across it 1.76 each on average. These counts move charge from anions to cations, so they compare only between sites with like neighbours, and to about 0.03 electron. In our tests an imbalance of under 0.2 electron followed the gradient poorly.", "At La1, La2 and As, a coarser mesh of k-points may change the gradient by up to a quarter, or by 0.04 × 10²¹ V/m² where it is small."]}, "run_times": {"this_property": ["r²SCAN+rVV10 single point with electric field gradients, 2 runs (10 atoms): 12 s (768 k-points) and 15 s (1,296 k-points) on 16 vCPUs (AMD EPYC).", "r²SCAN+rVV10 single point (10 atoms, 320 k-points): 15 s on 16 vCPUs (Intel Xeon).", "Together these used 11 vCPU-minutes."]}}